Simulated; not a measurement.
{"formula": "Rb2AgAsCl6", "space_group": "Fm-3m", "property": "electric field gradients and quadrupole couplings", "method": {"name": "r²SCAN+rVV10", "program": "dft", "known_error": "In our tests on 74 crystals, 83 quadrupole couplings of various elements lay typically 10% from the measured ones, and within 25% four times in five, though small ones can be far off."}, "notes": ["The gradients are for atoms at rest. Vzz is the tensor's principal value of largest size. A coupling is the size of eQVzz/h, for the isotope's tabulated quadrupole moment Q (Stone, IAEA, INDC(NDS)-0833, 2021).", "The remaining notes are on the crystal's structure and ground state.", "r²SCAN+rVV10 puts Cu's and Ag's filled d levels too high, so such a compound's gap is typically 1 to 2 eV too narrow, and can close."], "structure": {"cell": {"a": 10.244}, "sites": [["Rb", "8c", 0.25, 0.25, 0.25], ["Ag", "4a", 0, 0, 0], ["As", "4b", 0.5, 0.5, 0.5], ["Cl", "24e", 0.2572, 0, 0]], "relaxed_in": "r²SCAN+rVV10", "starting_structure": "a calculated one from the Open Quantum Materials Database"}, "values": {"sites": {"Rb": {"Vzz_1e21_V_per_m2": 0.0}, "Ag": {"Vzz_1e21_V_per_m2": 0.0}, "As": {"Vzz_1e21_V_per_m2": 0.0}, "Cl": {"Vzz_1e21_V_per_m2": 16.1, "asymmetry": 0.0, "Vzz_axis": "along ⟨100⟩ (along its bonds to Ag and As)", "isotope": "35Cl", "quadrupole_coupling_size_MHz": 31.8, "highest_NQR_line_MHz": 15.9}}}, "ground_state": {"method": "r²SCAN+rVV10", "program": "dft", "energy_above_hull_meV_per_atom": 8, "magnetic_order": "none"}, "notes_on_the_results": {"notes": ["Among the atoms of Cl, Vzz lies along 3 different directions.", "By Löwdin's projections, Cl's p orbital along the axis of Vzz holds 1.64 electrons, and the two across it 1.95 each on average. These counts move charge from anions to cations, so they compare only between sites with like neighbours, and to about 0.03 electron. In our tests such counts followed large changes of a gradient, but not always those of about 10%."]}, "run_times": {"this_property": ["r²SCAN+rVV10 single point with electric field gradients (10 atoms, 5×5×5 k-mesh): 15 s on 4 vCPUs (Intel Xeon).", "r²SCAN+rVV10 single point (10 atoms, 5×5×5 k-mesh): 17 s on 4 vCPUs (Intel Xeon).", "Together these used 2.1 vCPU-minutes."]}}